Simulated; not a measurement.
{"formula": "PdTe", "space_group": "P6_3/mmc", "property": "Raman spectrum", "method": {"name": "harmonic modes at Γ, from force constants by perturbation theory in r²SCAN", "program": "The DFT code, with our own scripts for the modes and their symmetries", "known_error": "In our tests on 8 metals, half of 23 measured Raman lines were met within 2.1%, but three were 13 to 15% off."}, "notes": ["The lines' areas aren't calculated.", "The k-points can move a metal's low modes far: in our tests a denser mesh raised one by half in one metal, and made a large imaginary one real in another.", "The values leave out spin–orbit coupling."], "caution": "Some of these results are doubtful; see the notes after them.", "values": {"lines_allowed_by_symmetry": 1, "strongest_line_cm-1": 98, "strongest_line_percent_of_area": null, "strongest_line_efficiency_1e-9_per_cm_per_sr": null, "total_efficiency_1e-9_per_cm_per_sr": null, "lines": [{"frequency_cm-1": 98, "symmetry": "E2g", "kinetic_energy_and_motion": "Te 100%"}], "optical_modes_by_where_symmetry_allows_them": {"Raman": "E2g", "infrared": "A2u + E1u", "neither Raman nor infrared": "B1g + B2u + E2u"}}, "structure": {"cell": {"a": 4.183, "c": 5.739}, "sites": [["Pd", "2a", 0, 0, 0], ["Te", "2c", "1/3", "2/3", 0.25]], "relaxed_in": "r²SCAN", "starting_structure": "a measured one from the Crystallography Open Database"}, "ground_state": {"method": "r²SCAN", "program": "dft", "energy_above_hull_meV_per_atom": 23, "magnetic_order": "none"}, "notes_on_the_results": {"notes": ["In r²SCAN the crystal has no gap, so any laser would be in resonance.", "A separate calculation of its harmonic spectrum, by frozen waves, found no imaginary mode at its own wavevectors.", "The remaining notes are on the crystal's structure and ground state.", "Learned potentials relaxed some other structures of this formula and put them higher, and DFT didn't calculate them, so one may still be lower."]}, "run_times": {"this_property": ["r²SCAN DFPT Γ-point phonons with their ground state (4 atoms, 3,072 k-points): 3.5 min on 16 vCPUs (AMD EPYC)."]}}